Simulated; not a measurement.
{"material": "amorphous Ga₂O₃ on InP", "family": "amorphous insulators on silicon, germanium and other cubic channels", "design": {"channel": "InP", "host": "Ga", "guest": null, "share": 0.4, "nitrogen": 0}, "what": "one periodic stack of amorphous Ga₂O₃ and InP(001), with two interfaces", "formula": "Ga68In48O114P40", "method": "A stack is periodic, with two abrupt interfaces on InP(001), and has no native oxide, interlayer, hydrogen or fixed charge. Both of the channel's faces end in In. The insulator has just enough extra anions to take the electrons of the faces' cut bonds. The insulator was melted and quenched between the faces by the learned potential PET-MAD, with every mass set to 25 u, under restraints that keep the channel whole, its back bonds free of anions, the anions apart and the film unpolarised. Then r²SCAN relaxed it for up to about eight steps at one k-point, with the channel's inner planes held, and lined up the two sides by the potentials at their atoms. The insulator's edges are medians over 6 cells of the glass alone, which PET-MAD quenched and r²SCAN relaxed. They are from PBE0 with 1/ε∞ of exact exchange, in one snapshot of PET-MAD's zero-point and 300 K vibrations. The channel's edges are HSE06's at r²SCAN's lattice, with the valence edge raised as spin–orbit coupling raises r²SCAN's. The code is our DFT code, but for the channel's lattice and spin–orbit shift and the glass's ε∞, which are VASP's.", "check_against_measurements": {"summary": "This method failed its check, against internal photoemission from one group on 12 channels and photoemission from seven groups on silicon. Between channels, a change in the insulator's conduction edge over the channel's valence edge was 0.68 eV off (root mean square), where 0.5 was allowed and predicting no change gives 0.70. A change of insulator was 0.69 eV off for electrons, against 0.64, and 0.87 for holes, against 0.92. Without silica, both were about twice as far off as predicting no change. Against internal photoemission, the conduction edges of insulators other than silica lay 0.5 eV too low on silicon, on average, and 0.5 eV too high on germanium. Barriers for holes were 0.7 eV too high on average, and Al₂O₃'s and HfO₂'s on silicon 0.9 to 2.3 eV too high. Nine of the alloy channels weren't compared, SiGe among them. The channel's gap, which the barrier for electrons subtracts, is unchecked, as are the density, the permittivity and the bonds.", "properties": {}}, "caveats": ["The potential feels no long-range field, and it sets where the ions near the interface end up, and so the interface's dipole. Melting eight pairs again in r²SCAN moved their mean barriers by up to 0.7 eV, and the standard errors leave that out.", "A stack has a gap if r²SCAN gives it over 0.3 eV at its one k-point. The others are averaged in, and the mean is unsound if they are the majority.", "By our own rule, a cell is partly crystallised if its cations' strongest Bragg peak is over half a perfect crystal's. Glassy ones have 0.15 to 0.4 of it, and some lie between.", "The hybrid's gaps of these glasses can miss those of real films by about 2 eV either way. Silica's is 9.9 eV against a measured 8.9 (Afanas'ev and Stesmans, 2000)."], "this_stack": {"electron_barrier_ev": 0.625, "hole_barrier_ev": 2.732, "r2scan_gap_at_one_k_point_ev": 1.42}, "mean_of_all_stacks": {"electron_barrier_ev": 0.389, "hole_barrier_ev": 2.968, "percent_with_a_gap": 100.0}, "partly_crystallised": false, "strongest_bragg_peak_of_the_cations": 0.206, "mean_atom_of_the_channel_faces": {"bonds_to_insulator_anions": 2.25, "bonds_to_insulator_cations": 0.375, "bonds_along_the_face": 0.0, "share_with_under_four_bonds": 0.062}, "largest_force_left_ev_angstrom": 0.037, "quench_ps": 14.4, "structure_from_learned_potential": {"lattice_angstrom": [[11.81, 0.0, 0.0], [0.0, 11.81, 0.0], [0.0, 0.0, 34.105]], "sites_fractional": [["In", 0.0501, 0.0329, 0.4334], ["In", 0.267, 0.2733, 0.4277], ["In", 0.0333, 0.5165, 0.4387], ["In", 0.2509, 0.7436, 0.4293], ["In", 0.4732, 0.9839, 0.4346], ["In", 0.7461, 0.2484, 0.4254], ["In", 0.5136, 0.4904, 0.4457], ["In", 0.7241, 0.7256, 0.4389], ["P", 0.1229, 0.3826, 0.3889], ["P", 0.3824, 0.1292, 0.3896], ["P", 0.1345, 0.8849, 0.3867], ["P", 0.3897, 0.6168, 0.3918], ["P", 0.6163, 0.3774, 0.3903], ["P", 0.883, 0.1189, 0.3903], ["P", 0.6241, 0.874, 0.395], ["P", 0.8751, 0.6238, 0.3921], ["In", 0.9986, 0.2519, 0.3462], ["In", 0.256, 0.0059, 0.3449], ["In", 0.9982, 0.7512, 0.349], ["In", 0.2565, 0.5059, 0.3468], ["In", 0.5025, 0.2514, 0.345], ["In", 0.7505, 0.996, 0.3478], ["In", 0.5005, 0.7498, 0.3477], ["In", 0.7532, 0.5045, 0.3479], ["P", 0.125, 0.125, 0.303], ["P", 0.375, 0.375, 0.303], ["P", 0.125, 0.625, 0.303], ["P", 0.375, 0.875, 0.303], ["P", 0.625, 0.125, 0.303], ["P", 0.875, 0.375, 0.303], ["P", 0.625, 0.625, 0.303], ["P", 0.875, 0.875, 0.303], ["In", 0.0, 0.0, 0.2597], ["In", 0.25, 0.25, 0.2597], ["In", 0.0, 0.5, 0.2597], ["In", 0.25, 0.75, 0.2597], ["In", 0.5, 0.0, 0.2597], ["In", 0.75, 0.25, 0.2597], ["In", 0.5, 0.5, 0.2597], ["In", 0.75, 0.75, 0.2597], ["P", 0.125, 0.375, 0.2164], ["P", 0.375, 0.125, 0.2164], ["P", 0.125, 0.875, 0.2164], ["P", 0.375, 0.625, 0.2164], ["P", 0.625, 0.375, 0.2164], ["P", 0.875, 0.125, 0.2164], ["P", 0.625, 0.875, 0.2164], ["P", 0.875, 0.625, 0.2164], ["In", 0.0, 0.25, 0.1731], ["In", 0.25, 0.0, 0.1731], ["In", 0.0, 0.75, 0.1731], ["In", 0.25, 0.5, 0.1731], ["In", 0.5, 0.25, 0.1731], ["In", 0.75, 0.0, 0.1731], ["In", 0.5, 0.75, 0.1731], ["In", 0.75, 0.5, 0.1731], ["P", 0.125, 0.125, 0.1299], ["P", 0.375, 0.375, 0.1299], ["P", 0.125, 0.625, 0.1299], ["P", 0.375, 0.875, 0.1299], ["P", 0.625, 0.125, 0.1299], ["P", 0.875, 0.375, 0.1299], ["P", 0.625, 0.625, 0.1299], ["P", 0.875, 0.875, 0.1299], ["In", 0.0055, 0.0005, 0.0842], ["In", 0.2486, 0.2512, 0.086], ["In", 0.0045, 0.5014, 0.085], ["In", 0.2522, 0.7468, 0.0817], ["In", 0.5055, 0.9905, 0.0866], ["In", 0.76, 0.2424, 0.0872], ["In", 0.497, 0.5008, 0.0874], ["In", 0.7493, 0.7503, 0.0854], ["P", 0.1265, 0.3743, 0.0407], ["P", 0.3786, 0.1184, 0.0471], ["P", 0.136, 0.8857, 0.0355], ["P", 0.378, 0.6097, 0.0383], ["P", 0.6297, 0.372, 0.0496], ["P", 0.8791, 0.1238, 0.0404], ["P", 0.6249, 0.8717, 0.039], ["P", 0.876, 0.6251, 0.042], ["In", 0.9921, 0.2582, 0.9957], ["In", 0.2547, 0.0391, 0.9922], ["In", 0.9591, 0.7938, 0.0059], ["In", 0.2828, 0.4491, 0.9946], ["In", 0.5233, 0.2286, 0.0093], ["In", 0.7503, 0.0019, 0.9943], ["In", 0.5288, 0.7183, 0.9966], ["In", 0.7441, 0.4852, 0.0021], ["O", 0.3488, 0.0509, 0.8568], ["O", 0.5795, 0.6273, 0.8875], ["Ga", 0.489, 0.3529, 0.9308], ["O", 0.0851, 0.687, 0.443], ["O", 0.8501, 0.3536, 0.463], ["O", 0.5154, 0.0368, 0.4932], ["Ga", 0.2305, 0.4029, 0.7946], ["Ga", 0.7498, 0.0903, 0.6744], ["O", 0.327, 0.449, 0.5412], ["O", 0.4987, 0.2006, 0.653], ["Ga", 0.9879, 0.7412, 0.7583], ["Ga", 0.6863, 0.7454, 0.7657], ["Ga", 0.3977, 0.1799, 0.6119], ["O", 0.3006, 0.775, 0.6611], ["Ga", 0.1702, 0.8, 0.6359], ["O", 0.5917, 0.3299, 0.5798], ["Ga", 0.2857, 0.214, 0.7313], ["Ga", 0.949, 0.9924, 0.5138], ["O", 0.7132, 0.03, 0.9076], ["Ga", 0.6666, 0.1673, 0.9225], ["Ga", 0.5832, 0.853, 0.6817], ["Ga", 0.0539, 0.5484, 0.5321], ["Ga", 0.4138, 0.777, 0.4967], ["O", 0.0602, 0.8005, 0.8006], ["Ga", 0.003, 0.5038, 0.7017], ["Ga", 0.4708, 0.4326, 0.5625], ["Ga", 0.0194, 0.2258, 0.5785], ["Ga", 0.6024, 0.9824, 0.7785], ["Ga", 0.4039, 0.8107, 0.7563], ["Ga", 0.9944, 0.7532, 0.4807], ["Ga", 0.4171, 0.0013, 0.5382], ["O", 0.4095, 0.8506, 0.5425], ["Ga", 0.2752, 0.4791, 0.8896], ["O", 0.0702, 0.1954, 0.8425], ["O", 0.2423, 0.8485, 0.7412], ["O", 0.6568, 0.2445, 0.7581], ["O", 0.5602, 0.4632, 0.7581], ["Ga", 0.9186, 0.4437, 0.7772], ["O", 0.2076, 0.392, 0.851], ["Ga", 0.2541, 0.4432, 0.688], ["Ga", 0.0543, 0.3504, 0.8447], ["O", 0.1607, 0.8788, 0.5875], ["O", 0.9781, 0.37, 0.7277], ["O", 0.3724, 0.5157, 0.6673], ["Ga", 0.0146, 0.9819, 0.6877], ["O", 0.8433, 0.5388, 0.8156], ["O", 0.8782, 0.2604, 0.5506], ["Ga", 0.6937, 0.5061, 0.7968], ["Ga", 0.231, 0.1508, 0.8357], ["Ga", 0.4262, 0.6911, 0.9007], ["Ga", 0.5843, 0.6265, 0.5261], ["Ga", 0.8809, 0.3762, 0.922], ["O", 0.7002, 0.1235, 0.623], ["O", 0.6862, 0.5573, 0.457], ["O", 0.4079, 0.3296, 0.9762], ["O", 0.9392, 0.1305, 0.7662], ["O", 0.4423, 0.8793, 0.7067], ["O", 0.0606, 0.1322, 0.6946], ["O", 0.3761, 0.4792, 0.8086], ["O", 0.4268, 0.424, 0.8887], ["Ga", 0.6295, 0.2739, 0.6337], ["O", 0.2216, 0.289, 0.6879], ["Ga", 0.7704, 0.4696, 0.6501], ["O", 0.521, 0.5973, 0.5764], ["Ga", 0.1614, 0.2652, 0.9308], ["Ga", 0.9541, 0.2194, 0.7202], ["Ga", 0.6673, 0.0525, 0.5072], ["O", 0.8525, 0.3108, 0.8045], ["O", 0.7341, 0.1438, 0.8292], ["Ga", 0.0436, 0.5464, 0.6202], ["O", 0.0053, 0.2746, 0.9331], ["Ga", 0.1426, 0.1985, 0.6502], ["Ga", 0.2216, 0.3741, 0.576], ["O", 0.9841, 0.5956, 0.7436], ["O", 0.9408, 0.5585, 0.5749], ["O", 0.4075, 0.6622, 0.7369], ["O", 0.2992, 0.6263, 0.8828], ["O", 0.1591, 0.18, 0.9767], ["O", 0.857, 0.9785, 0.6801], ["Ga", 0.591, 0.6895, 0.6152], ["Ga", 0.7953, 0.5946, 0.5725], ["Ga", 0.894, 0.57, 0.8658], ["Ga", 0.2872, 0.9211, 0.696], ["O", 0.514, 0.2062, 0.9109], ["Ga", 0.3943, 0.6607, 0.681], ["O", 0.4382, 0.2568, 0.7284], ["Ga", 0.6168, 0.9998, 0.6015], ["O", 0.9414, 0.7125, 0.8674], ["Ga", 0.1907, 0.8825, 0.7917], ["O", 0.3629, 0.0229, 0.9469], ["Ga", 0.7495, 0.2941, 0.8459], ["O", 0.7482, 0.4755, 0.5378], ["Ga", 0.621, 0.7398, 0.8524], ["Ga", 0.7978, 0.4892, 0.4852], ["O", 0.344, 0.8582, 0.805], ["O", 0.8358, 0.7547, 0.4855], ["Ga", 0.6618, 0.3766, 0.7286], ["O", 0.1526, 0.026, 0.8078], ["O", 0.0674, 0.4238, 0.7969], ["O", 0.5267, 0.4882, 0.5094], ["O", 0.8385, 0.7858, 0.7775], ["O", 0.0307, 0.9074, 0.4778], ["O", 0.2182, 0.4176, 0.9369], ["Ga", 0.0034, 0.078, 0.8138], ["O", 0.8654, 0.3845, 0.9763], ["O", 0.6354, 0.6509, 0.8048], ["Ga", 0.1665, 0.1479, 0.5122], ["O", 0.6692, 0.6267, 0.9738], ["O", 0.9787, 0.8691, 0.7254], ["Ga", 0.0375, 0.7923, 0.5705], ["O", 0.7139, 0.1928, 0.488], ["O", 0.7082, 0.801, 0.7142], ["O", 0.243, 0.24, 0.7841], ["O", 0.3658, 0.324, 0.5946], ["O", 0.4228, 0.7192, 0.9516], ["O", 0.62, 0.418, 0.9457], ["O", 0.6522, 0.3921, 0.6749], ["O", 0.146, 0.9281, 0.6668], ["Ga", 0.4159, 0.5182, 0.758], ["O", 0.6733, 0.9627, 0.5527], ["O", 0.7207, 0.5925, 0.6199], ["O", 0.1411, 0.512, 0.5779], ["O", 0.6125, 0.8573, 0.6255], ["O", 0.5582, 0.8338, 0.7735], ["O", 0.1027, 0.3203, 0.6153], ["O", 0.2777, 0.0734, 0.5418], ["Ga", 0.3786, 0.1168, 0.9063], ["O", 0.0684, 0.7078, 0.5271], ["O", 0.7456, 0.0121, 0.7601], ["O", 0.5648, 0.7338, 0.4873], ["O", 0.7673, 0.2776, 0.8992], ["O", 0.1862, 0.1409, 0.4594], ["Ga", 0.7474, 0.3429, 0.567], ["O", 0.3593, 0.8672, 0.4557], ["O", 0.8676, 0.8937, 0.9721], ["O", 0.8067, 0.5246, 0.9089], ["O", 0.7812, 0.3417, 0.6187], ["Ga", 0.7732, 0.843, 0.5294], ["O", 0.4573, 0.2494, 0.8235], ["O", 0.9154, 0.517, 0.6571], ["O", 0.6108, 0.0193, 0.6874], ["O", 0.2519, 0.2039, 0.8923], ["O", 0.0597, 0.069, 0.5437], ["O", 0.4818, 0.069, 0.5833], ["O", 0.8092, 0.2109, 0.7005], ["O", 0.0525, 0.7115, 0.6186], ["O", 0.7959, 0.9703, 0.4942], ["Ga", 0.5077, 0.2189, 0.7761], ["Ga", 0.2919, 0.5036, 0.4933], ["O", 0.2754, 0.4537, 0.7428], ["O", 0.2592, 0.1153, 0.6227], ["O", 0.9008, 0.9787, 0.8359], ["O", 0.6389, 0.4071, 0.8355], ["O", 0.3557, 0.4033, 0.456], ["O", 0.127, 0.5225, 0.6693], ["Ga", 0.7867, 0.168, 0.778], ["O", 0.7387, 0.8385, 0.8483], ["O", 0.1338, 0.277, 0.5415], ["O", 0.5394, 0.6969, 0.6658], ["Ga", 0.4356, 0.9318, 0.8413], ["O", 0.9372, 0.5514, 0.4905], ["Ga", 0.8235, 0.9044, 0.7299], ["O", 0.1385, 0.4832, 0.4905], ["Ga", 0.1673, 0.0346, 0.5861], ["Ga", 0.8997, 0.8199, 0.8333], ["Ga", 0.8676, 0.2322, 0.4974], ["O", 0.7088, 0.7106, 0.552], ["Ga", 0.4818, 0.1104, 0.7022], ["O", 0.485, 0.8067, 0.8679], ["Ga", 0.7301, 0.0001, 0.8562], ["O", 0.3219, 0.077, 0.7028], ["O", 0.577, 0.9941, 0.8313], ["Ga", 0.6622, 0.5553, 0.9249], ["O", 0.9145, 0.8772, 0.5541], ["O", 0.9678, 0.4314, 0.8778], ["Ga", 0.4783, 0.3937, 0.8387], ["O", 0.3242, 0.6538, 0.4823], ["O", 0.4933, 0.0701, 0.7579], ["O", 0.9657, 0.1275, 0.4811], ["O", 0.0438, 0.1096, 0.6153], ["O", 0.7737, 0.4703, 0.7491], ["O", 0.6541, 0.1476, 0.9766]]}, "structure_after_r2scan": {"lattice_angstrom": [[11.81, 0.0, 0.0], [0.0, 11.81, 0.0], [0.0, 0.0, 34.105]], "sites_fractional": [["In", 0.0394, 0.0312, 0.4335], ["In", 0.2595, 0.2697, 0.4285], ["In", 0.0235, 0.5129, 0.4393], ["In", 0.2419, 0.7418, 0.43], ["In", 0.4635, 0.9798, 0.4356], ["In", 0.7376, 0.2466, 0.4254], ["In", 0.5018, 0.4903, 0.4453], ["In", 0.7219, 0.7224, 0.4368], ["P", 0.1177, 0.3808, 0.3895], ["P", 0.3776, 0.1278, 0.3904], ["P", 0.1288, 0.8839, 0.3873], ["P", 0.3838, 0.6169, 0.3926], ["P", 0.6098, 0.3776, 0.3907], ["P", 0.8764, 0.119, 0.3904], ["P", 0.6182, 0.8733, 0.3958], ["P", 0.8718, 0.6209, 0.3919], ["In", 0.9963, 0.2495, 0.3461], ["In", 0.2527, 0.0031, 0.3451], ["In", 0.9962, 0.7494, 0.3486], ["In", 0.2535, 0.5028, 0.3471], ["In", 0.4994, 0.2486, 0.3451], ["In", 0.7468, 0.9936, 0.3477], ["In", 0.4978, 0.7478, 0.3478], ["In", 0.7501, 0.5011, 0.3475], ["P", 0.125, 0.125, 0.303], ["P", 0.375, 0.375, 0.303], ["P", 0.125, 0.625, 0.303], ["P", 0.375, 0.875, 0.303], ["P", 0.625, 0.125, 0.303], ["P", 0.875, 0.375, 0.303], ["P", 0.625, 0.625, 0.303], ["P", 0.875, 0.875, 0.303], ["In", 0.0, 0.0, 0.2597], ["In", 0.25, 0.25, 0.2597], ["In", 0.0, 0.5, 0.2597], ["In", 0.25, 0.75, 0.2597], ["In", 0.5, 0.0, 0.2597], ["In", 0.75, 0.25, 0.2597], ["In", 0.5, 0.5, 0.2597], ["In", 0.75, 0.75, 0.2597], ["P", 0.125, 0.375, 0.2164], ["P", 0.375, 0.125, 0.2164], ["P", 0.125, 0.875, 0.2164], ["P", 0.375, 0.625, 0.2164], ["P", 0.625, 0.375, 0.2164], ["P", 0.875, 0.125, 0.2164], ["P", 0.625, 0.875, 0.2164], ["P", 0.875, 0.625, 0.2164], ["In", 0.0, 0.25, 0.1731], ["In", 0.25, 0.0, 0.1731], ["In", 0.0, 0.75, 0.1731], ["In", 0.25, 0.5, 0.1731], ["In", 0.5, 0.25, 0.1731], ["In", 0.75, 0.0, 0.1731], ["In", 0.5, 0.75, 0.1731], ["In", 0.75, 0.5, 0.1731], ["P", 0.125, 0.125, 0.1299], ["P", 0.375, 0.375, 0.1299], ["P", 0.125, 0.625, 0.1299], ["P", 0.375, 0.875, 0.1299], ["P", 0.625, 0.125, 0.1299], ["P", 0.875, 0.375, 0.1299], ["P", 0.625, 0.625, 0.1299], ["P", 0.875, 0.875, 0.1299], ["In", 0.0038, 0.0014, 0.0845], ["In", 0.2482, 0.2512, 0.0861], ["In", 0.0034, 0.502, 0.0859], ["In", 0.2518, 0.7464, 0.0821], ["In", 0.5029, 0.9932, 0.0867], ["In", 0.7571, 0.2446, 0.0875], ["In", 0.4947, 0.5022, 0.0871], ["In", 0.7473, 0.7524, 0.0857], ["P", 0.1179, 0.3704, 0.0416], ["P", 0.3779, 0.1213, 0.0462], ["P", 0.1364, 0.8876, 0.0364], ["P", 0.3705, 0.6066, 0.0377], ["P", 0.6296, 0.376, 0.0494], ["P", 0.8726, 0.1222, 0.041], ["P", 0.6201, 0.8708, 0.0395], ["P", 0.8787, 0.6298, 0.0429], ["In", 0.9825, 0.2556, 0.9959], ["In", 0.2486, 0.0405, 0.993], ["In", 0.9598, 0.7994, 0.0068], ["In", 0.2707, 0.443, 0.9952], ["In", 0.5219, 0.236, 0.009], ["In", 0.7428, 0.0017, 0.9953], ["In", 0.5212, 0.7179, 0.998], ["In", 0.7487, 0.494, 0.0046], ["O", 0.3304, 0.0435, 0.8563], ["O", 0.5633, 0.6236, 0.8896], ["Ga", 0.4714, 0.3471, 0.9296], ["O", 0.0765, 0.6833, 0.4442], ["O", 0.8376, 0.352, 0.464], ["O", 0.5005, 0.0373, 0.4944], ["Ga", 0.2104, 0.3988, 0.7949], ["Ga", 0.7285, 0.0863, 0.6748], ["O", 0.3124, 0.4492, 0.5423], ["O", 0.4791, 0.1986, 0.6537], ["Ga", 0.9677, 0.7364, 0.7576], ["Ga", 0.6655, 0.7403, 0.7658], ["Ga", 0.3788, 0.1756, 0.612], ["O", 0.2796, 0.7689, 0.6616], ["Ga", 0.1516, 0.7957, 0.6354], ["O", 0.5743, 0.3281, 0.5798], ["Ga", 0.2646, 0.2091, 0.7319], ["Ga", 0.9332, 0.9894, 0.5132], ["O", 0.6972, 0.0254, 0.9068], ["Ga", 0.6523, 0.163, 0.922], ["Ga", 0.5627, 0.8484, 0.6813], ["Ga", 0.0398, 0.5461, 0.5325], ["Ga", 0.3989, 0.7761, 0.4985], ["O", 0.0401, 0.7959, 0.7999], ["Ga", 0.9825, 0.4989, 0.7017], ["Ga", 0.4568, 0.4313, 0.5615], ["Ga", 0.0029, 0.2237, 0.579], ["Ga", 0.5826, 0.9769, 0.7782], ["Ga", 0.3833, 0.8057, 0.7559], ["Ga", 0.9833, 0.7506, 0.4805], ["Ga", 0.4016, 0.0007, 0.5384], ["O", 0.3913, 0.8506, 0.5443], ["Ga", 0.2573, 0.4754, 0.8903], ["O", 0.0509, 0.1903, 0.8429], ["O", 0.2221, 0.8448, 0.7411], ["O", 0.6349, 0.2415, 0.7585], ["O", 0.5401, 0.4604, 0.7577], ["Ga", 0.8986, 0.4381, 0.7772], ["O", 0.1875, 0.3921, 0.8513], ["Ga", 0.2327, 0.4377, 0.6882], ["Ga", 0.0358, 0.3451, 0.8446], ["O", 0.1428, 0.8757, 0.5878], ["O", 0.9579, 0.3648, 0.7276], ["O", 0.3533, 0.5088, 0.6687], ["Ga", 0.9932, 0.9765, 0.6869], ["O", 0.8233, 0.5307, 0.8162], ["O", 0.8627, 0.2579, 0.5515], ["Ga", 0.6742, 0.5005, 0.7969], ["Ga", 0.2119, 0.1441, 0.8358], ["Ga", 0.4119, 0.6909, 0.9035], ["Ga", 0.5714, 0.6237, 0.5258], ["Ga", 0.866, 0.37, 0.9221], ["O", 0.6807, 0.1207, 0.6237], ["O", 0.6735, 0.5601, 0.4587], ["O", 0.3968, 0.3277, 0.9767], ["O", 0.9207, 0.1243, 0.7664], ["O", 0.4223, 0.8754, 0.7064], ["O", 0.0399, 0.1263, 0.6943], ["O", 0.3571, 0.4743, 0.8083], ["O", 0.4075, 0.4183, 0.8879], ["Ga", 0.6096, 0.2709, 0.6332], ["O", 0.2, 0.2839, 0.6888], ["Ga", 0.7506, 0.4667, 0.6499], ["O", 0.5056, 0.5951, 0.5762], ["Ga", 0.1469, 0.2597, 0.9305], ["Ga", 0.9361, 0.2139, 0.7207], ["Ga", 0.6528, 0.0511, 0.5076], ["O", 0.833, 0.305, 0.8036], ["O", 0.716, 0.1379, 0.8282], ["Ga", 0.0251, 0.5435, 0.6203], ["O", 0.9907, 0.2677, 0.9329], ["Ga", 0.1243, 0.1932, 0.6503], ["Ga", 0.2061, 0.3718, 0.576], ["O", 0.964, 0.5899, 0.7439], ["O", 0.9245, 0.5526, 0.5753], ["O", 0.3865, 0.6574, 0.7366], ["O", 0.2819, 0.6238, 0.8897], ["O", 0.1488, 0.1786, 0.9772], ["O", 0.8357, 0.9742, 0.6795], ["Ga", 0.574, 0.6874, 0.6147], ["Ga", 0.7801, 0.5919, 0.5728], ["Ga", 0.8754, 0.5638, 0.8661], ["Ga", 0.2667, 0.9164, 0.6957], ["O", 0.4985, 0.2, 0.9107], ["Ga", 0.3746, 0.6551, 0.6805], ["O", 0.4166, 0.2526, 0.7291], ["Ga", 0.6001, 0.9959, 0.6013], ["O", 0.9237, 0.706, 0.8659], ["Ga", 0.1707, 0.8778, 0.7913], ["O", 0.3486, 0.02, 0.9459], ["Ga", 0.7314, 0.2876, 0.8451], ["O", 0.7338, 0.4731, 0.538], ["Ga", 0.6027, 0.7327, 0.8529], ["Ga", 0.7853, 0.4883, 0.4854], ["O", 0.3234, 0.8515, 0.8049], ["O", 0.8245, 0.7521, 0.4857], ["Ga", 0.6411, 0.3729, 0.7285], ["O", 0.1326, 0.0202, 0.8083], ["O", 0.0476, 0.4178, 0.7968], ["O", 0.5143, 0.4847, 0.5097], ["O", 0.8182, 0.7799, 0.777], ["O", 0.0167, 0.9051, 0.4778], ["O", 0.2037, 0.4111, 0.9375], ["Ga", 0.9836, 0.0733, 0.8142], ["O", 0.8566, 0.3833, 0.9766], ["O", 0.6172, 0.6453, 0.8052], ["Ga", 0.151, 0.1456, 0.5126], ["O", 0.6565, 0.6203, 0.9748], ["O", 0.9575, 0.8634, 0.7245], ["Ga", 0.0187, 0.7907, 0.5705], ["O", 0.7003, 0.1918, 0.4896], ["O", 0.6862, 0.7958, 0.7142], ["O", 0.224, 0.2352, 0.7848], ["O", 0.347, 0.319, 0.5953], ["O", 0.4188, 0.7382, 0.9525], ["O", 0.6026, 0.4094, 0.9448], ["O", 0.6338, 0.3875, 0.6749], ["O", 0.1252, 0.9219, 0.667], ["Ga", 0.3951, 0.5126, 0.7572], ["O", 0.6587, 0.9606, 0.5531], ["O", 0.7038, 0.591, 0.6202], ["O", 0.1257, 0.509, 0.579], ["O", 0.5955, 0.8538, 0.6257], ["O", 0.5373, 0.8282, 0.7735], ["O", 0.0852, 0.3163, 0.6162], ["O", 0.2634, 0.0744, 0.543], ["Ga", 0.3633, 0.1117, 0.905], ["O", 0.0524, 0.7053, 0.5279], ["O", 0.7258, 0.0058, 0.7598], ["O", 0.5493, 0.7356, 0.4898], ["O", 0.7531, 0.2722, 0.8984], ["O", 0.1728, 0.1403, 0.4601], ["Ga", 0.7307, 0.3401, 0.5667], ["O", 0.3474, 0.8669, 0.4573], ["O", 0.8632, 0.8962, 0.9738], ["O", 0.7907, 0.5193, 0.9097], ["O", 0.7619, 0.3389, 0.6187], ["Ga", 0.7577, 0.8396, 0.5286], ["O", 0.4368, 0.2432, 0.8239], ["O", 0.8957, 0.5135, 0.6573], ["O", 0.5899, 0.0149, 0.6879], ["O", 0.2362, 0.1995, 0.8913], ["O", 0.0456, 0.0639, 0.5434], ["O", 0.465, 0.0657, 0.5843], ["O", 0.7882, 0.2022, 0.7037], ["O", 0.0328, 0.7084, 0.6187], ["O", 0.7795, 0.9671, 0.4938], ["Ga", 0.487, 0.2133, 0.7764], ["Ga", 0.2795, 0.5019, 0.4936], ["O", 0.2535, 0.4497, 0.7431], ["O", 0.242, 0.1084, 0.624], ["O", 0.8819, 0.9728, 0.836], ["O", 0.6194, 0.4004, 0.8352], ["O", 0.3452, 0.4013, 0.4572], ["O", 0.1073, 0.5188, 0.6698], ["Ga", 0.7663, 0.1628, 0.7763], ["O", 0.7198, 0.8322, 0.8483], ["O", 0.1175, 0.2739, 0.5425], ["O", 0.5188, 0.6929, 0.6651], ["Ga", 0.417, 0.9243, 0.8407], ["O", 0.9249, 0.5487, 0.4911], ["Ga", 0.8024, 0.8985, 0.729], ["O", 0.1263, 0.4793, 0.4918], ["Ga", 0.1511, 0.0312, 0.5858], ["Ga", 0.8793, 0.8144, 0.8327], ["Ga", 0.8539, 0.2305, 0.4981], ["O", 0.6953, 0.7082, 0.5524], ["Ga", 0.461, 0.1068, 0.7023], ["O", 0.4659, 0.7994, 0.8671], ["Ga", 0.7126, 0.9947, 0.8554], ["O", 0.3015, 0.0717, 0.7039], ["O", 0.5583, 0.988, 0.8311], ["Ga", 0.6463, 0.5475, 0.9263], ["O", 0.897, 0.8762, 0.5542], ["O", 0.9512, 0.4268, 0.878], ["Ga", 0.4589, 0.3881, 0.8381], ["O", 0.311, 0.6523, 0.4836], ["O", 0.4735, 0.0652, 0.758], ["O", 0.9504, 0.1249, 0.4817], ["O", 0.0263, 0.1054, 0.615], ["O", 0.7537, 0.4655, 0.7493], ["O", 0.6472, 0.1467, 0.9763]]}, "definitions": "The barrier for holes is the channel's valence edge less the insulator's, and that for electrons is the insulator's conduction edge less the channel's. By our own rule, the glass's valence edge passes over one filled level for every 20 anions, which in oxides usually puts it 0.2 to 0.7 eV under the highest, and with nitrogen can put it further. Its conduction edge passes over up to as many empty levels that are spread over fewer than ten atoms.", "run_times": ["r²SCAN and HSE06 on the channel's crystal in our DFT code (8 atoms): 28 s on 16 vCPUs (AMD EPYC).", "melt, quench and vibrations of the glass with PET-MAD, 6 runs (125 atoms): 2,142 to 2,286 s each on 4 vCPUs (AMD EPYC).", "r²SCAN relaxation of the glass in our DFT code, 6 runs (125 atoms): 135 to 645 s each on 16 vCPUs (AMD EPYC, Intel Xeon).", "levels of the glass in our DFT code, once with HSE06 and twice with dielectric-dependent PBE0, 6 runs (125 atoms): 434 to 827 s each on 16 vCPUs (AMD EPYC).", "melt and quench of the insulator on the channel with PET-MAD, 10 runs (270 atoms): 1,239 to 1,712 s each on 16 vCPUs (AMD EPYC).", "r²SCAN relaxation of the stack in our DFT code, 10 runs (270 atoms): 209 to 577 s each on 16 vCPUs (AMD EPYC, Intel Xeon)."]}